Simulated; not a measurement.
{"formula": "Y6Si2TeS3", "space_group": "C2/m", "property": "electric field gradients and quadrupole couplings", "method": {"name": "r²SCAN", "program": "dft", "known_error": "In our tests on 74 crystals, 83 quadrupole couplings of various elements lay typically 10% from the measured ones, and within 25% four times in five, though small ones can be far off."}, "notes": ["The gradients are for atoms at rest. Vzz is the tensor's principal value of largest size. A coupling is the size of eQVzz/h, for the isotope's tabulated quadrupole moment Q (Stone, IAEA, INDC(NDS)-0833, 2021). A site's number counts its element's sites in the structure's order.", "Spin–orbit coupling is left out, which can move the gradients at and beside Te. In our tests it moved some heavy elements' by next to nothing, and Bi's in Bi₂Se₃ by over half."], "caution": "Some of these results are doubtful; see the notes after them.", "structure": {"cell": {"a": 17.699, "b": 4.069, "c": 8.197, "beta": 102.5}, "sites": [["Y", "4i", 0.1682, 0, 0.582], ["Y", "4i", 0.1749, 0, 0.0997], ["Y", "4i", 0.4952, 0, 0.7235], ["Si", "4i", 0.3331, 0, 0.6648], ["Te", "2a", 0, 0, 0], ["S", "2c", 0, 0, 0.5], ["S", "4i", 0.3366, 0, 0.1635]], "relaxed_in": "r²SCAN", "starting_structure": "a calculated one from the Alexandria database"}, "values": {"sites": {"Y1": {"Vzz_1e21_V_per_m2": 1.59, "asymmetry": 0.32}, "Y2": {"Vzz_1e21_V_per_m2": 2.47, "asymmetry": 0.65}, "Y3": {"Vzz_1e21_V_per_m2": -2.55, "asymmetry": 0.06}, "Si": {"Vzz_1e21_V_per_m2": 0.23, "asymmetry": 0.26}, "Te": {"Vzz_1e21_V_per_m2": 4.34, "asymmetry": 0.5}, "S1": {"Vzz_1e21_V_per_m2": -1.56, "asymmetry": 0.72, "Vzz_axis": "at 53° to its shortest bond (to Y)", "isotope": "33S", "quadrupole_coupling_size_MHz": 2.63, "highest_NQR_line_MHz": 1.42}, "S2": {"Vzz_1e21_V_per_m2": -1.7, "asymmetry": 0.02, "Vzz_axis": "at 43° to its shortest bond (to Y)", "isotope": "33S", "quadrupole_coupling_size_MHz": 2.85, "highest_NQR_line_MHz": 1.43}}}, "ground_state": {"method": "r²SCAN", "program": "dft", "energy_above_hull_meV_per_atom": 57, "magnetic_order": "none"}, "notes_on_the_results": {"notes": ["By Löwdin's projections, S1's p orbital along the axis of Vzz holds 1.59 electrons, and the two across it 1.57 each on average; S2's p orbital along the axis of Vzz holds 1.61 electrons, and the two across it 1.60 each on average. These counts move charge from anions to cations, so they compare only between sites with like neighbours, and to about 0.03 electron. In our tests an imbalance of under 0.2 electron followed the gradient poorly.", "At Y1, Y2, Y3, Si and Te, a coarser mesh of k-points may change the gradient by up to a quarter, or by 0.04 × 10²¹ V/m² where it is small."]}, "run_times": {"this_property": ["r²SCAN single point with electric field gradients, 2 runs (12 atoms): 12 s (288 k-points) and 21 s (756 k-points) on 16 vCPUs (AMD EPYC).", "r²SCAN single point (12 atoms, 288 k-points): 15 s on 16 vCPUs (AMD EPYC).", "Together these used 13 vCPU-minutes."]}}